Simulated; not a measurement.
{"formula": "La2PS", "space_group": "P4/mmm", "property": "optical response and colour of a metal", "method": {"name": "r²SCAN+rVV10", "program": "dft", "known_error": "In our tests on 21 metals, its reflectance near 633 nm missed the measured one by 4 percentage points in the median, but by 19 to 28 in copper, TiN and AuAl₂, and in an earlier test by 38 in VN."}, "notes": ["The spectrum is that of independent particles, without local fields or spin–orbit coupling. The free electrons' damping isn't calculated, but taken as 0.1 eV. The transitions between bands are smeared by 0.1 eV, and their lifetimes, which would smooth peaks and dips, are left out.", "A reflectance is a flat surface's at normal incidence, and the colour is that of its mirror reflection in daylight. They and ε are means over polarisations. The film is free-standing and has that mean ε, and the sunlight is AM1.5G. The sphere is far smaller than the wavelength, and a value for a range is a mean over photon energy.", "r²SCAN+rVV10 misplaces the f levels of La, so the transitions from or to them are unreliable.", "The lowest plasmon is taken as the first energy at which ε₁ rises through zero with an ε₂ under 2, or under 5 if that zero is sharp. The strongest peak of energy loss can lie far higher."], "structure": {"cell": {"a": 4.214, "c": 5.945}, "sites": [["La", "1a", 0, 0, 0], ["La", "1d", 0.5, 0.5, 0.5], ["P", "1b", 0, 0, 0.5], ["S", "1c", 0.5, 0.5, 0]], "relaxed_in": "r²SCAN+rVV10", "starting_structure": "a calculated one from the Alexandria database"}, "values": {"unscreened_plasma_energy_of_free_electrons_eV": 4.3, "polarisation_of_plasmon_and_onset": "none, as they are those of the mean ε", "lowest_plasmon_eV": 1.5, "interband_onset_eV": null, "width_of_clear_window_above_plasmon_eV": 0.14, "reflectance_percent": {"450 nm": 25, "550 nm": 22, "633 nm": 18, "650 nm": 17}, "permittivity_at_633_nm": {"ε1": 4.8, "ε2": 2.8}, "interband_ε2": {"0.5 eV": 7.1, "0.75 eV": 2.9, "1 eV": 1.0, "1.25 eV": 0.59, "1.5 eV": 0.71, "2 eV": 2.8, "3 eV": 5.0, "5 eV": 5.7}, "colour_CIELAB": {"L*": 54, "a*": -3, "b*": -6, "C*": 7}, "sunlight_absorbed_by_an_opaque_piece_percent": 58, "daylight_through_a_10_nm_film_percent": 65, "width_of_hyperbolic_range_eV": 0.0, "absorption_of_a_small_sphere_in_water_um2_per_um3": {"400 to 700 nm": 11, "700 to 1350 nm": 23}, "mean_interband_ε2_from_800_to_2500_nm": 2.1}, "ground_state": {"method": "r²SCAN+rVV10", "program": "dft", "energy_above_hull_meV_per_atom": 1, "magnetic_order": "none"}, "notes_on_the_results": {"notes": ["The free electrons' plasma energy is 4.30 eV (4.3 across c and 4.4 along c). With the transitions between bands, the lowest plasmon lies at 1.50 eV, where the mean ε₁ rises through zero and ε₂, with the free electrons' part, is 1.3. By axis, the lowest plasmons are: 1.48 eV across c and 1.54 eV along c.", "Up to 8 eV, the mean ε₂ of the transitions between bands has local peaks of 7.7 at 4.3 eV and 9.3 at 6.6 eV. It is already over 1 at 0.3 eV, the lowest energy that is looked at, so no onset is given. But it falls under 1 higher up. Counting only energies below 5 eV, it stays there longest from 1.01 eV, and that stretch ends at 1.64 eV. It stays under 1 from the plasmon up to 1.64 eV, which is a clear window of 0.14 eV.", "Between 0.5 and 5 eV, a small sphere of it in water absorbs with its most prominent peak at 1.31 eV, where its cross-section for each volume is 100 μm² per μm³ and ε is −3.3 + 1.2i for the polarisation that absorbs most. The sphere's plasmon needs ε₁ near −3.5 and a small ε₂.", "From 6.64 eV to 6.81 eV, ε₁ is negative for one polarisation and positive for another. But to count as hyperbolic it has to be larger in size than ε₂ in both, and no such range is 0.05 eV wide. Within that stretch it comes nearest at 6.71 eV, where ε is 0.73 + 9.2i across c and −0.76 + 8.5i along c."]}, "run_times": {"this_property": ["r²SCAN+rVV10 single point with independent-particle optics (4 atoms, 500 k-points, 72 bands, k·p interpolation between the k-points): 31 s on 4 vCPUs (AMD EPYC)."]}}